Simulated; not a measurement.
{"formula": "La12Ni6Sb", "space_group": "Im-3", "property": "optical response and colour of a metal", "method": {"name": "r²SCAN", "program": "dft", "known_error": "In our tests on 21 metals, its reflectance near 633 nm missed the measured one by 4 percentage points in the median, but by 19 to 28 in copper, TiN and AuAl₂, and in an earlier test by 38 in VN."}, "notes": ["The spectrum is that of independent particles, without local fields or spin–orbit coupling. The free electrons' damping isn't calculated, but taken as 0.1 eV. The transitions between bands are smeared by 0.1 eV, and their lifetimes, which would smooth peaks and dips, are left out.", "A reflectance is a flat surface's at normal incidence, and the colour is that of its mirror reflection in daylight. They and ε are means over polarisations. The film is free-standing and has that mean ε, and the sunlight is AM1.5G. The sphere is far smaller than the wavelength, and a value for a range is a mean over photon energy.", "r²SCAN misplaces the f levels of La, so the transitions from or to them are unreliable.", "The lowest plasmon is taken as the first energy at which ε₁ rises through zero with an ε₂ under 2, or under 5 if that zero is sharp. The strongest peak of energy loss can lie far higher. Over 8 eV ε₁ often grazes zero, so the plasmon can be many eV wide, and another zero could have counted. Its energy hasn't been tested against measurement."], "values": {"unscreened_plasma_energy_of_free_electrons_eV": 1.91, "lowest_plasmon_eV": 10.84, "interband_onset_eV": null, "reflectance_percent": {"450 nm": 50, "550 nm": 53, "633 nm": 54, "650 nm": 55}, "permittivity_at_633_nm": {"ε1": -3.0, "ε2": 16}, "interband_ε2": {"0.5 eV": 79, "0.75 eV": 55, "1 eV": 42, "1.25 eV": 33, "1.5 eV": 24, "2 eV": 16, "3 eV": 13, "5 eV": 5.8}, "plasmonic_quality_−ε1/ε2_at_633_nm": 0.19, "colour_CIELAB": {"L*": 77, "a*": 1, "b*": 3, "C*": 3}, "sunlight_absorbed_by_an_opaque_piece_percent": 40, "daylight_through_a_10_nm_film_percent": 29, "absorption_of_a_small_sphere_in_water_um2_per_um3": {"400 to 700 nm": 18, "700 to 1350 nm": 5.3}, "mean_interband_ε2_from_800_to_2500_nm": 43}, "structure": {"cell": {"a": 10.244}, "sites": [["La", "24g", 0, 0.1816, 0.3132], ["Ni", "12e", 0.1245, 0, 0.5], ["Sb", "2a", 0, 0, 0]], "relaxed_in": "r²SCAN", "starting_structure": "a calculated one from the Alexandria database"}, "ground_state": {"method": "r²SCAN", "program": "dft", "energy_above_hull_meV_per_atom": 12, "magnetic_order": "none"}, "notes_on_the_results": {"notes": ["With the transitions between bands, the lowest plasmon lies at 10.84 eV, where the mean ε₁ rises through zero and ε₂, with the free electrons' part, is 0.85.", "The mean ε₂ of the transitions between bands is already over 1 at 0.3 eV, the lowest energy that is looked at, so no onset is given. A clear window, in which it stays under 1 just above the plasmon, is looked for only where the plasmon lies under 5 eV.", "The absorption of a small sphere of it in water has no strong, clear peak between 0.5 and 5 eV, but rises to 91 μm² per μm³ by 5 eV. The sphere's plasmon needs ε₁ near −3.5 and a small ε₂."]}, "run_times": {"this_property": ["r²SCAN single point with independent-particle optics (19 atoms, 5×5×5 k-mesh, 449 bands, k·p interpolation between the k-points): 3.0 min on 4 vCPUs (AMD EPYC)."]}}